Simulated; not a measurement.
{"formula": "Co2AlGe", "space_group": "P4/mmm", "property": "relaxed structure and formation energy", "method": {"name": "r²SCAN", "program": "dft", "known_error": "On magnetic metals in our tests, it missed measured formation enthalpies by 0.08 eV per atom and volumes by 2% on average. Its competing phases and elements may have used any of our builds. Put on one zero, their energies agreed within 0.13 meV per atom in nine of ten, but about one magnetic run in fifty ended in another state."}, "notes": ["A learned potential took the relaxation's first steps, and DFT finished it. No distortion of lower symmetry was looked for, except any that an order of spins or orbitals brings, so the crystal may be unstable against one.", "The hull is built from a list of measured and predicted phases of these elements, in the same method. Most of those were relaxed by a learned potential and then loosely by DFT, which in a few left the potential's cell as it was.", "In our tests the cohesive energies of 22 transition metals missed by 0.4 eV per atom on average, and a compound carries its elements' errors in proportion.", "The states at the Fermi level are averaged over about 0.1 eV.", "The formation energy is relative to ferromagnetic fcc Co (lower in r²SCAN than its usual form), fcc Al and diamond Ge.", "Our list of phases has no other structure of this formula, so none was compared.", "r²SCAN puts the magnetic metals Cr, Fe and Co too low in energy beside many of their compounds, so one that has been made can seem unstable, most of all where that element is among its competing phases. In our tests, the formation energies of CoSb, Co₂P, Zr₂Co, HfCo₂, FeGe, FeSi and Cr₃Si lay about 0.1 to 0.2 eV per atom above measured ones, but those of Pt's alloys with Cr or Fe (CrPt₃, FePt, FePt₃ and Fe₃Pt) lay about as far below.", "r²SCAN can give a metal moments that are too large, or that the real one lacks, and can choose the wrong order."], "values": {"formation_energy_eV_per_atom": -0.263, "energy_above_hull_meV_per_atom": 58, "cohesive_energy_eV_per_atom": 4.49, "band_gap_eV": 0.0, "states_at_fermi_level_per_eV_per_atom": 0.26, "unenhanced_sommerfeld_coefficient_mJ_per_K2_per_mol_of_atoms": 0.61, "density_g_per_cm3": 7.83, "volume_Å3_per_atom": 11.54, "magnetic_order": "ferromagnetic", "kind_of_order_is_decided_in_this_method": true, "net_moment_μB_per_formula_unit": 1.34, "dimensions_of_bonding": 3, "is_polar": false, "nearest_neighbours_Å": {"Co–Al": 2.47, "Co–Ge": 2.47}, "neighbours": {"Co": "4 Al at 2.47 Å, 4 Ge at 2.47 Å and 6 Co (4 at 2.83 and 2 at 2.88 Å)", "Al": "8 Co at 2.47 Å, 4 Ge at 2.83 Å and 2 Al at 2.88 Å", "Ge": "8 Co at 2.47 Å, 4 Al at 2.83 Å and 2 Ge at 2.88 Å"}, "lowest_mixture_of_other_formulas": [{"formula": "CoAl", "space_group": "Pm-3m", "share_of_atoms": 0.5, "formation_energy_eV_per_atom": -0.537, "structure_is_from": "the Materials Project"}, {"formula": "CoGe", "space_group": "Pnma", "share_of_atoms": 0.5, "formation_energy_eV_per_atom": -0.104, "structure_is_by_analogy": true}], "energy_above_that_mixture_meV_per_atom": 58}, "structure": {"cell": {"a": 4.003, "c": 2.879}, "sites": [["Co", "2e", 0, 0.5, 0.5], ["Al", "1a", 0, 0, 0], ["Ge", "1c", 0.5, 0.5, 0]], "relaxed_in": "r²SCAN", "before_relaxation": {"source": "a calculated one from the Alexandria database", "space_group": "P4/mmm", "cell": {"a": 3.899, "c": 3.105}, "sites": [["Co", "2e", 0, 0.5, 0.5], ["Al", "1a", 0, 0, 0], ["Ge", "1c", 0.5, 0.5, 0]]}}, "run_times": {"relaxation_and_ground_state": ["The learned potential PET-OMat, first guess at the structure, which DFT may not use (4 atoms): 9 s on 4 vCPUs (AMD EPYC).", "r²SCAN single point, 21 runs: from 5 s (4 atoms, 180 k-points, spin-polarised) to 14 s (16 atoms, 192 k-points, spin-polarised, light settings) on 4 vCPUs (AMD EPYC), summing to 2.9 min.", "r²SCAN single point (8 atoms, 980 k-points, spin-polarised): 10 s on 16 vCPUs (AMD EPYC).", "r²SCAN relaxation, 2 runs (4 atoms, spin-polarised): 13 s (784 k-points, 4 steps) and 14 s (768 k-points, 6 steps) on 4 vCPUs (AMD EPYC).", "r²SCAN relaxation, 5 runs (spin-polarised): from 9 s (8 atoms, 432 k-points, 5 steps) to 16 s (8 atoms, 8×8×8 k-mesh, 8 steps) on 16 vCPUs (AMD EPYC), summing to 62 s.", "r²SCAN single point (4 atoms, 686 k-points, spin-polarised, light settings): 41 s on 4 vCPUs (AMD EPYC).", "r²SCAN single point with band energies (4 atoms, 4,536 k-points, bands at 385 k-points, spin-polarised): 11 s on 16 vCPUs (AMD EPYC).", "Together these used 39 vCPU-minutes."]}}